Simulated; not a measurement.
{"formula": "Na2Se", "space_group": "Fm-3m", "property": "an insulator's gap by self-consistent GW, with excitons in the screening", "method": {"name": "QSGW with the vertex, starting from the crystal as relaxed in r²SCAN+rVV10", "program": "VASP 6.6.1; our DFT code", "as_run": ["QSGW with the vertex, by VASP on top of our DFT code's G₀W₀, on the structure that r²SCAN+rVV10 relaxed in our DFT code, without spin–orbit coupling or phonons. Starting from HSE06, the levels and orbitals are iterated in both G and the screening, first plainly and then with the attraction between electrons and holes in the screening."], "by_quantity": ["band gap, least direct gap: QSGW with the vertex"], "in_general": "Quasiparticle self-consistent GW, with a vertex that adds the attraction between electrons and holes to its screening, and so removes most of plain QSGW's excess. A like method missed measured gaps by 0.3 eV on average over 101 crystals (Großmann and colleagues, 2025). Spin–orbit coupling and phonons, which both narrow gaps, are left out. Our DFT code calculates the first step and VASP the further cycles. Our own scripts extrapolate the first step in plane waves and k-points, add the cycles' change, corrected for their coarse mesh, and interpolate onto denser bands."}, "notes": ["QSGW with the vertex, by VASP on top of our DFT code's G₀W₀, on the structure that r²SCAN+rVV10 relaxed in our DFT code, without spin–orbit coupling or phonons. Starting from HSE06, the levels and orbitals are iterated in both G and the screening, first plainly and then with the attraction between electrons and holes in the screening.", "The attraction between electrons and holes makes the electrons screen more strongly, and that is what narrows the gap."], "caution": "Some of these results are doubtful; see the notes after them.", "values": {"band_gap_by_QSGW_with_the_vertex_in_eV": 4.56, "least_direct_gap_by_QSGW_with_the_vertex_in_eV": 4.56}, "structure": {"cell": {"a": 6.751}, "sites": [["Na", "8c", 0.25, 0.25, 0.25], ["Se", "4a", 0, 0, 0]], "relaxed_in": "r²SCAN+rVV10", "starting_structure": "a measured one from the Crystallography Open Database"}, "notes_on_the_results": {"notes": ["Band gap by QSGW with the vertex: 4.56 eV, direct, at Γ. Other k-points, in another valley or along a flat band, lie so near an edge in energy that whether the gap is direct is too close to tell.", "Between the two edge states HSE06 gives a gap of 3.05 eV, one step of GW from it gives 4.41, QSGW gives 5.11 and QSGW with the vertex gives 4.56."], "on_the_method": {"caveats": ["The vertex's step is from 16 k-points, with 10 filled bands and 62 empty ones. The numerical error is about ±0.23 eV, its largest part from the wide broadening with which the cycles were run."], "uncertainty_of_the_calculation": {"band gap": "0.23 eV"}}}, "run_times": {"this_calculation": ["Our DFT code, G₀W₀@HSE06 quasiparticle energies with their ground state, 2 runs (3 atoms, 192 bands, 100 eV screening cutoff): 29 s (3×3×3 k-mesh) and 53 s (4×4×4 k-mesh) on 4 vCPUs (Intel Xeon).", "Our DFT code, G₀W₀@r²SCAN quasiparticle energies with their ground state, 4 runs (3 atoms, 2×2×2 k-mesh): from 3 s (192 bands, 100 eV screening cutoff) to 2.4 min (1,414 bands, 400 eV screening cutoff) on 4 vCPUs, summing to 3.4 min.", "Our DFT code, r²SCAN+rVV10 single point with band energies (3 atoms, 5×5×5 k-mesh, bands at 7 k-points): 3 s on 4 vCPUs (Intel Xeon)."]}}